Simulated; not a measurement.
{"formula": "Sr3IrGa", "space_group": "Pmmn", "property": "Mössbauer parameters", "of": {"nucleus": "193Ir"}, "method": {"name": "r²SCAN", "program": "dft", "known_error": "These runs use's own PAW data, which differ from the ground state's."}, "notes": ["Spin–orbit coupling is left out, which can move the gradients at and beside Ir. In our tests it moved some heavy elements' by next to nothing, and Bi's in Bi₂Se₃ by over half."], "values": {"sites": {"Ir": {"isomer_shift_mm_per_s": 1.61, "quadrupole_splitting_mm_per_s": 1.75, "Vzz_1e21_V_per_m2": 10.5, "asymmetry": 0.71, "Vzz_axis": "along a"}}}, "structure": {"origin_choice": 2, "cell": {"a": 4.618, "b": 9.895, "c": 6.926}, "sites": [["Sr", "2a", 0.25, 0.25, 0.2351], ["Sr", "4e", 0.25, 0.0557, 0.7754], ["Ir", "2b", 0.25, 0.75, 0.0703], ["Ga", "2b", 0.25, 0.75, 0.4191]], "relaxed_in": "r²SCAN", "starting_structure": "a calculated one from the Alexandria database"}, "ground_state": {"method": "r²SCAN", "program": "dft", "energy_above_hull_meV_per_atom": 110, "magnetic_order": "none"}, "notes_on_the_results": {"notes": ["The parameters are for atoms at rest. Velocities are for the γ ray of 73 keV. The splitting has the sign of eQVzz, for the ground level's tabulated quadrupole moment Q of +751 mb (Stone, IAEA, INDC(NDS)-0833, 2021).", "By Löwdin's projections in the DFT code, Ir's d orbitals hold 8.29 electrons, and dxy + dx²−y² − (dxz + dyz)/2 − dz² is −0.10, with z along the axis of Vzz. These counts move charge from anions to cations, so they compare only between sites with like neighbours, and to about 0.03 electron. A positive imbalance makes Vzz more positive, but uneven p orbitals, which aren't counted, often outweigh it.", "The isomer shift is against Ir metal, from the density at the nucleus by a straight line that is fitted to the measured shifts of 7 sites. So few sites make the known error itself unsure, and five of them are complex ions, which we calculated in salts of our own choice."]}, "run_times": {"this_property": ["r²SCAN single point with electric field gradients (10 atoms, 1,260 k-points): 2.7 min on 4 vCPUs (Intel Xeon).", "r²SCAN single point with electric field gradients on a coarser k-mesh as a check (10 atoms, 600 k-points): 1.7 min on 4 vCPUs (Intel Xeon).", "r²SCAN single point (10 atoms, 288 k-points): 35 s on 4 vCPUs (AMD EPYC).", "Together these used 20 vCPU-minutes."]}}